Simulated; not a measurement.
{"step": "a step that breaks As99–H248 and As100–H250 and forms H248–H250, which the search gave in place of As–H + HCl → As–Cl + H₂", "site": "a dangling bond on As, backed by one As, one Ga and one In", "place": "1.3 Å into the In₀.₅Ga₀.₅As from interface 1, the upper As-terminated (001) face of In₀.₅Ga₀.₅As under Al₂O₃", "stack": "Al₂O₃ on As-terminated In₀.₅Ga₀.₅As(001)", "model": "The clean cell has 247 atoms and is 11.8 × 11.7 Å in the plane. It repeats 20 Å of In₀.₅Ga₀.₅As and 12 Å of amorphous Al₂O₃, with no vacuum. The cell is a periodic stack of 20 Å of In₀.₅Ga₀.₅As(001), at its own r²SCAN lattice in the plane, and 12 Å of amorphous Al₂O₃, of about 3.2 g/cm³. The alloy is ordered, with In and Ga in alternate planes that are normal to the interface. The channel's two faces have 13 As–Al and 4 As–H bonds, and 4 As–As between their own atoms. The film has just enough oxygen to close every shell. The learned potentials NEP89 and PET-MAD melted the film and cooled it over about 110 ps, with restraints that kept the faces' chosen bonds, the layers and a small dipole, and kept it from crystallising. It was chosen from several such quenches for a clean gap and a weak field in the channel, in r²SCAN. r²SCAN made and undid 12 defects in it, to let it settle, and relaxed its atoms and its period. A real interface has many local structures, and this is only one model. Its faces' As was allowed to bond to the film's metal but not to O, which sets a large dipole. Seven As atoms there are threefold. In HSE06 the film's bands, and probably its defects' levels with them, lie 1.7 eV lower against the channel than on a cation-terminated (001) face, and the barrier for electrons is 1.1 eV in place of 2.8. Measured barriers are nearer the latter.", "method": "Plane-wave PAW DFT in our DFT code, with waves that fade out about a cutoff of 510 eV and end at 561, the one k-point (¼, ¼, ¼) and 0.01 eV of Gaussian smearing. A model of springs sketched routes for this step, with its possible partners and the sides from which they meet. PET-MAD and another learned potential followed those, and proposed 6 routes. The meta-GGA r²SCAN took a single point at each one's top, and relaxed the ends of each, with all atoms free in a fixed lattice. It ran a climbing-image nudged elastic band of five inner images on 1 of them. That path dipped under an end, so it was run again from the dip. The screened hybrid HSE06 then relaxed that route's ends and band again. The values in the double range-separated hybrid HISS are single points on HSE06's structures. The values in r²SCAN+rVV10 and the GGA RPBE are single points on r²SCAN's structures. The periodic images of each stage's fitted dipole are removed by this study's own model of layered dielectrics. Every functional's start, top and end were solved with a search for lower electronic states. This is one step at one site of one model, and another mechanism can be lower. The energies have no vibrations, tunnelling or temperature.", "known_errors": "Against 10 measured activation energies of H₂'s reaction with dangling bonds and of the H's loss, with zero-point terms, HSE06 was 0.35 eV off on average (16% of their size). That missed our marks, but beat predicting no change between like cases. The others' mean misses were: HISS 0.36 eV (17%), r²SCAN 0.39 eV (18%). At the Si and Ge of a channel, its barriers counted from H₂ in the gas were on average 0.33 eV too low (21%), and its energies to free an H atom 0.48 eV too high (18%). Some of the measured barriers count from H₂ dissolved in the oxide, which could move that first error by 0.1 eV (6%) either way. Those are all in Si, SiGe, SiC or SiO₂, and no other material's, passivant's or step's energy was checked. In 162 cases drawn at random, a wider search from another seed found a top over 0.1 eV lower in r²SCAN for 11, by up to 1.05 eV (65% of its barrier). In 124 cases, VASP's r²SCAN barrier on the same structures differed by 0.01 eV on average (0.9%). A site alone was relaxed once from the clean stack's structure, with no search for lower forms. ", "notes": ["The path was begun for the named step, so a more direct one between these ends can be much lower.", "In HSE06 and r²SCAN the step between the relaxed ends differs from its name, as As100–H250 also breaks, Cl249–H250 is parted at both ends and As99–Cl249 is parted at both ends.", "In HISS the end is lower with more unpaired spins than the path had, and has that state's energy, without a relaxation of its own."], "conventions": "The reaction energy is the end's less the start's. Each is this route's own local minimum, with the reactants or the products side by side, and their lowest form can lie well under it. Atoms keep their numbers in the clean stack, but for added ones and the site's own H, which follow those, and z runs across the layers. Each near atom is given in one periodic image, so a bond may cross the cell's edge. An IAO charge is an atom's charge in our DFT code's intrinsic atomic orbitals.", "bonds_in_HSE06": {"broken": ["As99–H248", "As100–H250"], "formed": ["H248–H250"]}, "barrier_eV": {"HSE06": 1.82, "HISS": 2.03, "r²SCAN": 1.83, "r²SCAN+rVV10": 1.8, "RPBE": 1.65}, "reverse_barrier_eV": {"HSE06": 0.93, "HISS": 0.97, "r²SCAN": 1.05, "r²SCAN+rVV10": 1.04, "RPBE": 1.07}, "reaction_energy_eV": {"HSE06": 0.9, "HISS": 1.07, "r²SCAN": 0.78, "r²SCAN+rVV10": 0.76, "RPBE": 0.58}, "eV over the neutral passivated site alone and HCl in the gas": {"start": {"HSE06": -0.63, "HISS": -0.83, "r²SCAN": -0.85, "r²SCAN+rVV10": -1.14, "RPBE": 0.1}, "top": {"HSE06": 1.2, "HISS": 1.2, "r²SCAN": 0.97, "r²SCAN+rVV10": 0.66, "RPBE": 1.76}, "end": {"HSE06": 0.27, "HISS": 0.23, "r²SCAN": -0.07, "r²SCAN+rVV10": -0.38, "RPBE": 0.69}}, "eV over the neutral passivated site alone and H₂ in the gas": {"start": {"HSE06": -0.84, "HISS": -1.01, "r²SCAN": -0.87, "r²SCAN+rVV10": -0.95, "RPBE": -0.34}, "top": {"HSE06": 0.98, "HISS": 1.02, "r²SCAN": 0.96, "r²SCAN+rVV10": 0.85, "RPBE": 1.31}, "end": {"HSE06": 0.06, "HISS": 0.05, "r²SCAN": -0.09, "r²SCAN+rVV10": -0.19, "RPBE": 0.24}}, "reaction_energy_between_the_separated_parts_eV": {"HSE06": 0.21, "HISS": 0.18, "r²SCAN": 0.01, "r²SCAN+rVV10": -0.19, "RPBE": 0.44}, "agreement_of_the_functionals": {"spread_of_the_barrier": "0.38 eV, or 21% of HSE06's barrier", "all_give_the_reaction_energy_one_sign": true}, "paths": {"HSE06": {"distance_along_it_angstrom": [0.0, 1.63, 3.03, 4.79, 6.7, 8.92, 9.17], "uncorrected_energy_eV": [0.0, 0.95, 1.46, 1.82, 1.12, 0.91, 0.91], "lengths_angstrom": {"As99–H248": [1.5, 1.5, 1.51, 1.62, 2.7, 3.2, 3.37], "As100–H250": [1.51, 1.54, 2.49, 3.75, 4.12, 3.17, 3.22], "H248–H250": [3.92, 3.21, 2.34, 1.09, 0.74, 0.74, 0.75], "Cl249–H250": [3.2, 2.22, 1.31, 1.47, 2.57, 2.81, 2.77]}}, "r²SCAN": {"distance_along_it_angstrom": [0.0, 1.61, 2.94, 4.6, 6.45, 8.21, 9.28], "uncorrected_energy_eV": [0.0, 0.86, 1.43, 1.82, 1.07, 0.84, 0.79], "lengths_angstrom": {"As99–H248": [1.5, 1.5, 1.51, 1.57, 2.65, 2.94, 3.43], "As100–H250": [1.52, 1.53, 2.24, 3.61, 4.24, 3.61, 3.2], "H248–H250": [3.91, 3.23, 2.53, 1.29, 0.74, 0.74, 0.74], "Cl249–H250": [3.18, 2.31, 1.34, 1.38, 2.51, 2.78, 2.8]}}}, "hydrogen's_vibrations_in_r²SCAN": {"moving_atoms_with_all_others_held": ["H248", "H250"], "harmonic_modes_per_cm": {"start": [473, 532, 615, 733, 2120, 2202], "top": [427, 557, 711, 831, 1546, 1992], "end": [171, 265, 314, 343, 421, 4364]}, "note": "The top's unstable mode needs atoms that are held here, so it isn't among these, and the top's zero-point term keeps a mode too many.", "zero_point_energy_to_add_eV": {"barrier": {"H": -0.038, "D": -0.027}, "reverse_barrier": {"H": 0.012, "D": 0.008}, "reaction_energy": {"H": -0.049, "D": -0.035}}}, "rates": {"about": "Estimates as (kT/h) exp(−barrier/kT), with any zero-point term above, and with no entropy or tunnelling. They are for atoms that already lie as at that end, so the supply of a reactant isn't in them. A barrier under 0.15 eV has none, nor has a path with no top between its ends, or an end that is held or that lies over a dip. The isotope ratio is from the harmonic partition functions of the modes above. An error of 0.1 eV is a factor of 18 at 125 °C, and of 6 at 400 °C.", "forward at 125 °C": {"log10_per_second": {"HSE06": -9.6, "HISS": -12.3, "r²SCAN": -9.8, "r²SCAN+rVV10": -9.4, "RPBE": -7.5}, "spread_in_decades": 4.8, "rate_over_that_with_D_for_every_moving_H": 1.4}, "forward at 400 °C": {"log10_per_second": {"HSE06": -0.2, "HISS": -1.8, "r²SCAN": -0.3, "r²SCAN+rVV10": 0.0, "RPBE": 1.1}, "spread_in_decades": 2.9, "rate_over_that_with_D_for_every_moving_H": 1.2}, "reverse at 125 °C": {"log10_per_second": {"HSE06": 1.0, "HISS": 0.5, "r²SCAN": -0.5, "r²SCAN+rVV10": -0.4, "RPBE": -0.8}, "spread_in_decades": 1.8, "rate_over_that_with_D_for_every_moving_H": 1.6}, "reverse at 400 °C": {"log10_per_second": {"HSE06": 6.1, "HISS": 5.8, "r²SCAN": 5.2, "r²SCAN+rVV10": 5.3, "RPBE": 5.0}, "spread_in_decades": 1.1, "rate_over_that_with_D_for_every_moving_H": 1.5}}, "electrons_in_HSE06": {"gap of In₀.₅Ga₀.₅As, eV": 0.52, "start": {"iao_charges": {"H248": 0.01, "Cl249": -0.31, "H250": -0.01, "As99": 0.1}}, "top": {"iao_charges": {"H248": -0.02, "Cl249": -0.08, "H250": 0.19, "As99": 0.1}}, "end": {"iao_charges": {"H248": 0.01, "Cl249": -0.3, "H250": 0.0, "As99": 0.09}, "localised orbitals over the valence edge of In₀.₅Ga₀.₅As": [{"eV": 0.46, "spin": "both", "filling": 0.0, "largest_shares": {"As99": 0.35, "As104": 0.22, "Ga96": 0.06}}]}}, "ends_in_HSE06": {"start": [{"atom": "H248", "bonds_angstrom": {"As99": 1.503}}, {"atom": "Cl249", "bonds_angstrom": {"Al135": 2.187}}, {"atom": "H250", "bonds_angstrom": {"As100": 1.515}}, {"atom": "As99", "bonds_angstrom": {"H248": 1.503, "As104": 2.442, "Ga92": 2.572, "In91": 2.638}, "bond_angles_degrees": [95.1, 107.5, 108.9, 109.6, 111.2, 123.5]}], "end": [{"atom": "H248", "bonds_angstrom": {"H250": 0.746}}, {"atom": "Cl249", "bonds_angstrom": {"Al135": 2.187}}, {"atom": "H250", "bonds_angstrom": {"H248": 0.746}}, {"atom": "As99", "bonds_angstrom": {"As104": 2.264, "In91": 2.657, "Ga92": 2.699}, "bond_angles_degrees": [108.3, 118.5, 124.6]}]}, "near_atoms_in_HSE06_angstrom": {"start": {"H250": [2.5, 2.33, 0.15], "H248": [-0.98, 0.55, 0.22], "Cl249": [1.34, -0.62, -0.26], "As99": [-1.31, 0.7, -1.24], "O170": [0.84, 0.09, 2.85], "O153": [-0.32, -2.75, 1.1], "Al200": [0.36, -1.61, 2.47], "Al135": [1.32, -2.72, 0.36], "Ga92": [0.78, 1.38, -2.58], "O229": [-1.39, -1.05, 2.97], "In91": [-2.23, -1.57, -2.19], "O128": [2.07, -2.26, 1.98], "As100": [2.86, 2.2, -1.32], "Al185": [-0.74, 0.42, 3.78], "As104": [-3.22, 2.18, -0.88], "O217": [-2.16, 1.44, 3.24], "Al119": [2.32, 0.94, 3.41], "O151": [3.65, 0.18, 2.46], "In95": [3.65, -1.74, -2.15], "O228": [0.07, 1.99, 4.41], "As103": [4.73, 0.54, -1.2], "Al190": [-1.23, 2.96, 3.74], "O222": [-0.83, 4.13, 2.57], "As83": [-0.51, 2.92, -3.96], "As97": [0.27, 4.89, -0.87], "O232": [2.9, 2.69, 3.4], "Al171": [5.07, 0.51, 1.25], "Al117": [3.88, 3.54, 2.14], "Al113": [-0.3, 5.37, 1.48], "O201": [2.84, 4.77, 1.59], "O145": [5.07, 2.31, 1.5]}, "top, those over 0.1 Å from the start": {"H250": [0.0, 0.0, 0.0], "H248": [-0.97, 0.49, 0.12], "As99": [-1.29, 0.81, -1.44], "Al135": [1.3, -2.88, 0.44], "Ga92": [1.06, 1.63, -2.55], "As100": [2.82, 2.31, -0.88], "In95": [3.74, -1.64, -2.2], "As103": [4.71, 0.64, -1.17], "Al117": [3.79, 3.48, 2.02], "O201": [2.73, 4.75, 1.62]}, "end, those over 0.1 Å from the start": {"H250": [0.28, 1.71, 1.01], "H248": [0.01, 2.39, 1.16], "Cl249": [1.01, -0.64, -0.26], "As99": [-1.34, 0.86, -1.53], "Ga92": [1.05, 1.64, -2.51], "As100": [2.81, 2.3, -0.87], "As104": [-3.11, 2.24, -1.23], "As103": [4.63, 0.58, -1.15], "As97": [0.35, 4.97, -0.83], "Al117": [3.8, 3.46, 2.02]}}, "run_times": ["r²SCAN relaxation in our DFT code (247 atoms): 162 s on 16 vCPUs (AMD EPYC).", "r²SCAN single point with a search for lower states in our DFT code (247 atoms): 108 s on 32 vCPUs (AMD EPYC).", "sketches of the reaction's routes from a model of springs: 3 s on 2 vCPUs (Intel Xeon).", "searches for saddles and their ends with a learned potential, and not DFT (249 atoms): 97 s on one shared H100.", "r²SCAN single point in our DFT code, 6 runs (249 atoms): 98 to 196 s each on 16 vCPUs (AMD EPYC, Intel Xeon).", "r²SCAN relaxation of a reaction's end in our DFT code, 14 runs (249 atoms): 95 to 1,278 s each on 16 vCPUs (AMD EPYC, Intel Xeon, Intel Xeon 6975P-C).", "search of the reaction's routes with the learned potential PET-MAD (249 atoms): 693 s on 16 vCPUs (AMD EPYC).", "r²SCAN elastic band in our DFT code, 2 runs (249 atoms): 950 to 2,050 s each on 32 vCPUs (Intel Xeon).", "r²SCAN single point with a search for lower states in our DFT code, 4 runs (247 to 249 atoms): 15 to 22 s each on one H100.", "r²SCAN relaxation of a reaction's end in our DFT code (247 atoms): 15 s on one H100.", "HSE06 relaxation in our DFT code (247 atoms): 280 s on 32 vCPUs (AMD EPYC).", "HSE06 single point with a search for lower states in our DFT code (247 atoms): 54 s on one H200.", "HSE06 relaxation of a reaction's end in our DFT code, 3 runs (247 to 249 atoms): 24 to 26 s each on one H100.", "HSE06 elastic band in our DFT code (249 atoms): 225 s on one H100.", "HSE06 single point with a search for lower states in our DFT code, 4 runs (247 to 249 atoms): 55 to 71 s each on one H100.", "HISS single point with a search for lower states in our DFT code, 4 runs (247 to 249 atoms): 70 to 198 s each on one H100.", "HISS single point with a search for lower states in our DFT code (247 atoms): 81 s on one H200.", "RPBE single point with a search for lower states in our DFT code, 4 runs (247 to 249 atoms): 13 to 18 s each on one H100.", "RPBE single point with a search for lower states in our DFT code (247 atoms): 78 s on 32 vCPUs (AMD EPYC).", "r²SCAN+rVV10 single point with a search for lower states in our DFT code, 4 runs (247 to 249 atoms): 15 to 21 s each on one H100.", "r²SCAN+rVV10 single point with a search for lower states in our DFT code (247 atoms): 88 s on 32 vCPUs (AMD EPYC).", "r²SCAN displacements of hydrogen in our DFT code, 3 runs (249 atoms): 605 to 1,029 s each on 16 vCPUs (AMD EPYC)."]}